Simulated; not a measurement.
{"material": "amorphous Zn₅₂Ga₂₄Al₁₇Zr₇ oxide", "family": "amorphous oxide semiconductors", "design": {"base": "Zn", "second": "Al", "second_percent": 17, "third": "Ga", "third_percent": 24, "fourth": "Zr", "fourth_percent": 7}, "nominal_atomic_percent": {"Al": 7.47, "Ga": 10.55, "O": 56.04, "Zn": 22.86, "Zr": 3.08}, "method": "One cell of this glass, which learned potentials quenched from the melt and DFT then relaxed. One cell's values scatter about the glass's. Springs kept the hot anions from pairing. So fast a quench leaves more disorder than a real glass has, and the composition may really crystallise or unmix. VASP then calculated the cells in r²SCAN+rVV10 at one k-point, without spin. A learned potential proposes how the ions follow a strain or a field, and directions in which it slides are pinned. That can leave one cell's modulus a fifth too high. The moduli are Voigt's averages, an upper bound. Neighbours are counted within 1.32 times the cation's usual distance to its three nearest anions, and their means are over the cations. The mean bond length averages each kind of bond's median. The formation energy is from the elements' crystals and molecules, with no correction. The electrons' responses are plain r²SCAN's. The spectrum is of independent electrons on a finer mesh, with the empty bands raised by HSE06's shift. Tauc's line is fitted where α is 30,000 to 200,000 per cm, and no gap is given where it ends well below the cells' lowest transitions. The index is at 633 nm, from ε∞ in a finite field, with that spectrum's dispersion.", "check_against_measurements": {"summary": "Against measurements on dense films and bulk glasses of oxides and oxynitrides, this method's mean error, and its root-mean-square error in a change, were: density 1% low and 5% (45 cases); Young's modulus 18% low and 21% (29 cases); index 1% high and 3% (34 cases); dielectric constant κ 3% low and 37% (76 cases); Tauc gap 13% low and 23% (31 cases, and 1 with no value). Over amorphous materials of all sorts, they were 1% high and 2% for 50 bond lengths, and 1% high and 13% for 53 coordination numbers. No formation energy or thermal conductivity was compared.", "properties": {"density": {"bar": "met", "least_change_taken_as_resolved": "12%"}, "Young's modulus": {"bar": "missed, with an error in a change of 21% (23% among films), against a bar of 11% and 64% for predicting no change", "least_change_taken_as_resolved": "26%"}, "refractive index": {"bar": "missed, with an error in a change of 4.1% among films, against a bar of 3.5% and 19% for predicting no change", "least_change_taken_as_resolved": "7%"}, "dielectric constant κ": {"bar": "missed, with an error in a change of 37% (45% among films), against a bar of 15% and 90% for predicting no change", "least_change_taken_as_resolved": "57%"}, "mean bond length": {"bar": "missed, with an error in a change of 2.7% among films, against a bar of 2% and 22% for predicting no change", "least_change_taken_as_resolved": "4%"}, "mean coordination number": {"bar": "missed, with an error in a change of 13% (15% among films), against a bar of 10% and 69% for predicting no change", "least_change_taken_as_resolved": "17%"}}}, "atoms_in_the_cell": {"Al": 7, "Ga": 11, "O": 56, "Zn": 23, "Zr": 3}, "density_g_per_cm3": 5.027, "youngs_modulus_gpa": 91.061, "mean_coordination": 4.523, "mean_bond_length_angstrom": 1.946, "formation_energy_ev_per_atom": -2.13, "static_dielectric_constant": 15.457, "refractive_index": 1.915, "bulk_modulus_gpa": 82.59, "shear_modulus_gpa": 34.591, "electronic_dielectric_constant": 3.553, "hse06_gap_between_levels_at_gamma_ev": 3.241, "failures": [], "structure_from_the_learned_potential": {"cubic_cell_side_angstrom": 10.674, "positions_angstrom": {"Al": [[3.078, 3.923, 4.992], [7.758, 6.441, 5.279], [9.228, 0.589, 8.068], [10.229, 0.965, 4.635], [0.577, 8.084, 1.352], [3.788, 1.249, 8.108], [4.763, 1.948, 5.21]], "Ga": [[0.782, 5.423, 6.383], [8.534, 3.363, 6.347], [7.403, 1.207, 4.425], [10.65, 8.483, 7.325], [9.295, 2.273, 2.359], [6.357, 3.085, 8.843], [2.234, 9.325, 9.506], [1.85, 5.968, 3.44], [3.493, 7.294, 7.388], [6.486, 10.413, 8.627], [3.642, 0.746, 0.525]], "O": [[5.369, 1.252, 0.855], [1.406, 3.811, 5.485], [5.133, 6.471, 7.626], [7.404, 3.314, 10.369], [6.467, 2.685, 5.055], [10.099, 8.781, 2.424], [0.751, 0.864, 5.867], [8.42, 6.204, 9.578], [6.162, 5.858, 4.754], [7.494, 1.78, 2.603], [8.418, 1.593, 6.874], [4.574, 6.994, 1.564], [4.283, 3.547, 6.239], [0.286, 6.702, 0.36], [10.497, 1.609, 8.729], [1.267, 4.4, 2.589], [1.253, 9.599, 8.055], [6.876, 9.643, 1.741], [3.899, 0.82, 6.398], [8.354, 7.889, 4.502], [0.172, 6.683, 7.8], [9.355, 2.562, 4.564], [1.314, 9.438, 0.447], [7.138, 4.081, 7.479], [6.481, 4.607, 2.179], [3.447, 8.698, 6.239], [3.467, 0.051, 9.456], [2.469, 2.422, 8.237], [2.963, 7.627, 9.228], [6.286, 8.812, 9.613], [10.168, 4.117, 7.123], [7.887, 6.972, 6.924], [9.496, 1.254, 0.791], [6.077, 6.04, 10.309], [0.144, 1.263, 2.987], [6.46, 9.527, 7.01], [1.826, 7.531, 2.527], [2.11, 1.797, 0.747], [8.569, 4.876, 5.032], [0.563, 8.735, 5.62], [9.243, 4.15, 2.024], [10.439, 4.009, 10.064], [4.776, 3.932, 9.251], [4.074, 4.008, 1.403], [5.541, 1.398, 8.495], [2.361, 4.862, 9.841], [3.674, 10.212, 1.936], [5.618, 0.377, 4.439], [9.2, 9.554, 7.581], [3.434, 5.431, 4.122], [7.728, 7.016, 1.646], [8.721, 10.623, 4.605], [0.396, 6.11, 4.626], [3.596, 2.553, 3.972], [2.545, 5.735, 6.992], [7.975, 0.483, 9.398]], "Zn": [[0.595, 0.431, 1.287], [7.744, 0.328, 0.693], [8.199, 8.61, 2.686], [1.956, 10.048, 6.173], [8.114, 9.259, 5.97], [9.199, 2.486, 9.977], [10.345, 4.235, 4.054], [4.941, 9.814, 5.906], [5.974, 2.937, 1.38], [10.381, 7.995, 4.176], [5.075, 5.781, 3.07], [7.155, 4.113, 3.887], [9.625, 5.181, 8.618], [3.287, 4.204, 7.988], [1.366, 2.845, 9.826], [1.33, 6.43, 9.412], [5.654, 4.942, 6.434], [0.779, 2.38, 7.043], [3.42, 8.412, 2.012], [0.236, 4.874, 1.032], [2.656, 2.971, 2.29], [5.471, 0.07, 2.524], [6.172, 7.997, 0.784]], "Zr": [[7.863, 5.343, 0.709], [4.17, 5.302, 10.664], [6.826, 7.104, 8.588]]}}, "structure_relaxed_by_dft": {"cubic_cell_side_angstrom": 10.623, "positions_angstrom": {"Al": [[3.054, 3.872, 5.003], [7.705, 6.363, 5.181], [9.048, 0.56, 7.918], [10.248, 0.904, 4.558], [0.606, 8.06, 1.366], [3.722, 1.227, 8.074], [4.746, 1.909, 5.241]], "Ga": [[0.747, 5.382, 6.353], [8.472, 3.352, 6.282], [7.48, 1.225, 4.72], [0.01, 8.443, 7.295], [9.201, 2.231, 2.31], [6.312, 3.093, 8.82], [2.312, 9.221, 9.478], [1.839, 5.925, 3.441], [3.501, 7.193, 7.333], [6.331, 10.359, 8.58], [3.682, 0.733, 0.556]], "O": [[5.421, 1.302, 0.819], [1.38, 3.749, 5.473], [5.137, 6.368, 7.578], [7.391, 3.325, 10.326], [6.385, 2.75, 5.113], [10.119, 8.845, 2.418], [0.812, 0.824, 5.791], [8.37, 6.266, 9.512], [6.084, 5.86, 4.731], [7.435, 1.887, 2.814], [8.157, 1.477, 6.673], [4.543, 7.019, 1.585], [4.221, 3.473, 6.274], [0.259, 6.679, 0.391], [10.294, 1.607, 8.515], [1.252, 4.354, 2.587], [1.318, 9.519, 8.032], [6.846, 9.673, 1.745], [3.83, 0.747, 6.382], [8.317, 7.808, 4.412], [0.153, 6.636, 7.769], [9.371, 2.495, 4.647], [1.396, 9.387, 0.47], [7.149, 4.069, 7.479], [6.436, 4.668, 2.11], [3.459, 8.575, 6.158], [3.529, 0.017, 9.431], [2.419, 2.393, 8.24], [3.02, 7.505, 9.225], [6.178, 8.797, 9.606], [10.067, 4.097, 7.073], [7.879, 6.902, 6.831], [9.385, 1.203, 0.748], [6.043, 6.079, 10.243], [0.157, 1.309, 2.919], [6.42, 9.327, 7.03], [1.844, 7.491, 2.527], [2.131, 1.783, 0.742], [8.477, 4.792, 4.914], [0.622, 8.641, 5.594], [9.187, 4.12, 2.002], [10.396, 3.998, 9.992], [4.747, 3.938, 9.291], [4.008, 4.089, 1.421], [5.471, 1.432, 8.394], [2.341, 4.85, 9.811], [3.756, 10.257, 2.049], [5.679, 0.377, 4.551], [9.143, 9.47, 7.527], [3.408, 5.378, 4.148], [7.759, 7.066, 1.62], [8.758, 10.489, 4.545], [0.362, 6.057, 4.597], [3.602, 2.514, 3.975], [2.513, 5.665, 6.968], [7.852, 0.512, 9.267]], "Zn": [[0.577, 0.417, 1.249], [7.604, 0.349, 0.569], [8.212, 8.706, 2.67], [2.012, 9.977, 6.119], [8.08, 9.097, 5.913], [9.173, 2.473, 9.879], [10.286, 4.17, 4.016], [4.941, 9.699, 5.863], [5.829, 3.069, 1.246], [10.329, 7.957, 4.154], [5.037, 5.769, 3.08], [7.143, 3.911, 3.712], [9.478, 5.161, 8.533], [3.294, 4.173, 7.986], [1.454, 2.961, 9.854], [1.273, 6.389, 9.373], [5.658, 4.834, 6.343], [0.778, 2.345, 6.988], [3.419, 8.464, 2.09], [0.225, 4.841, 1.037], [2.65, 2.943, 2.305], [5.583, 0.256, 2.606], [6.15, 8.005, 0.821]], "Zr": [[7.84, 5.388, 0.694], [4.135, 5.414, 0.002], [6.784, 7.141, 8.487]]}}, "run_times": ["melt and quench on the learned potential PET-MAD-S 1.6 (with VASP's single points, to correct its pressure), 6 runs (98 to 100 atoms): 2,153 to 3,814 s each on 16 vCPUs (AMD EPYC).", "r²SCAN+rVV10 relaxation in VASP, 6 runs (98 to 100 atoms): 590 to 2,438 s each on 16 vCPUs (AMD EPYC).", "r²SCAN response to a field in VASP, 4 runs (98 to 100 atoms): 1,212 to 4,156 s each on 16 vCPUs (AMD EPYC, Intel Xeon).", "r²SCAN+rVV10 force constants in VASP, 4 runs (98 to 100 atoms): 967 to 2,176 s each on 16 vCPUs (AMD EPYC, Intel Xeon).", "r²SCAN+rVV10 elastic constants in VASP, 6 runs (98 to 100 atoms): 1,496 to 3,216 s each on 16 vCPUs (AMD EPYC).", "HSE06 levels in VASP, 4 runs (98 to 100 atoms): 226 to 370 s each on 16 vCPUs (AMD EPYC).", "r²SCAN optical spectrum in VASP, 4 runs (98 to 100 atoms): 1,317 to 1,960 s each on 16 vCPUs (AMD EPYC)."]}